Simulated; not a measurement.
{"formula": "Rb3ThBr7", "space_group": "Cm", "property": "Bader charges", "method": {"name": "r²SCAN+rVV10, with Bader's analysis of the density", "program": "our DFT code", "known_error": "In our tests on over 100 crystals, our DFT code's and VASP's mean charges of an element differed by 0.01 e in the median, and by about 0.3 e at most, in perchlorates, where our DFT code's match a calculation with all the electrons."}, "notes": ["A Bader charge is not an oxidation state: in a salt it's usually smaller, and in an alloy it also counts how the atoms share the space.", "Our own script averages the atoms' charges, and gives any maximum of the density on a bond between two like atoms of a non-metal or metalloid to those atoms.", "The values leave out spin–orbit coupling.", "The remaining notes are on the crystal's structure and ground state.", "The gap of a halide in r²SCAN+rVV10 is typically 25 to 35% too narrow, by our tests.", "With spin–orbit coupling a gap in r²SCAN+rVV10 is usually too narrow, so it needn't be nearer the real one than the gap without."], "values": {"mean_charges_e": {"Rb": 0.86, "Th": 2.48, "Br": -0.72}, "mean_basin_volumes_Å3": {"Rb": 29.1, "Th": 21.1, "Br": 41.6}}, "structure": {"cell": {"a": 11.556, "b": 10.426, "c": 8.864, "beta": 126.48}, "sites": [["Rb", "2a", 0, 0, 0], ["Rb", "4b", 0.012, 0.2819, 0.6051], ["Th", "2a", 0.5608, 0, 0.1581], ["Br", "2a", 0.3633, 0, 0.2543], ["Br", "2a", 0.7089, 0, 0.9887], ["Br", "2a", 0.8578, 0, 0.5256], ["Br", "4b", 0.1236, 0.2417, 0.3204], ["Br", "4b", 0.364, 0.1734, 0.8467]], "relaxed_in": "r²SCAN+rVV10", "starting_structure": "a calculated one from the Alexandria database"}, "ground_state": {"method": "r²SCAN+rVV10", "program": "our DFT code", "energy_above_hull_meV_per_atom": 52, "magnetic_order": "none"}, "notes_on_the_results": {"notes": ["The basins leave out 7% of the cell, where the density is under 0.001 electrons per bohr³."]}, "run_times": {"this_property": ["Our DFT code, r²SCAN+rVV10 single point with Bader charges (11 atoms, 100 k-points): 20 s on 16 vCPUs (Intel Xeon)."]}}